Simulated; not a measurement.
{"formula": "Al10Si2O19", "space_group": "Pm", "property": "Pockels effect", "method": {"name": "r²SCAN perturbation theory for χ⁽²⁾, the Raman tensors, the Born charges and the vibrations at Γ, in a clamped cell at 0 K and at low optical frequency", "program": "The DFT code, with our own scripts for combining those by Veithen, Gonze and Ghosez's formula", "known_error": "In our tests on ten bulk crystals with gaps over 1.5 eV in r²SCAN, a main entry was typically 16% from the measured one and 0.6 to 1.3 times it, but three or four times off against films of AlN and GaN, and other entries were rougher."}, "notes": ["r is in Voigt's notation, with x, y and z along a, b and c. Symmetry gives the entries that aren't listed, and all change sign in the inverted crystal.", "Each largest value is over all polarisations of the light and directions of the field. The field's sense, which isn't given, is the one that makes r positive, and its parts' signs follow that.", "A field E changes the refractive index n by −n³rE/2.", "The electrons' and the ions' parts are given for the six largest entries only.", "The remaining notes are on the crystal's structure and ground state.", "The gap in r²SCAN is typically 20 to 30% too narrow, by our tests."], "caution": "The crystal's structure or ground state is in some doubt; see the notes after the results.", "structure": {"cell": {"a": 7.446, "b": 2.896, "c": 16.071, "beta": 90.77}, "sites": [["Al", "1a", 0, 0, 0], ["Al", "1a", 0.0021, 0, 0.4744], ["Al", "1a", 0.0975, 0, 0.2963], ["Al", "1a", 0.1961, 0, 0.7312], ["Al", "1a", 0.5888, 0, 0.0204], ["Al", "1a", 0.6997, 0, 0.3159], ["Al", "1b", 0.3169, 0.5, 0.8974], ["Al", "1b", 0.3697, 0.5, 0.4115], ["Al", "1b", 0.8456, 0.5, 0.1585], ["Al", "1b", 0.8623, 0.5, 0.6374], ["Si", "1a", 0.4932, 0, 0.5828], ["Si", "1a", 0.693, 0, 0.8464], ["O", "1a", 0.1811, 0, 0.9324], ["O", "1a", 0.2323, 0, 0.4566], ["O", "1a", 0.347, 0, 0.6514], ["O", "1a", 0.4783, 0, 0.858], ["O", "1a", 0.5186, 0, 0.3842], ["O", "1a", 0.6947, 0, 0.6243], ["O", "1a", 0.7127, 0, 0.1102], ["O", "1a", 0.78, 0, 0.9413], ["O", "1a", 0.9135, 0, 0.3719], ["O", "1a", 0.986, 0, 0.6801], ["O", "1a", 0.9796, 0, 0.2033], ["O", "1b", 0.213, 0.5, 0.7909], ["O", "1b", 0.2241, 0.5, 0.3146], ["O", "1b", 0.469, 0.5, 0.9965], ["O", "1b", 0.4888, 0.5, 0.5296], ["O", "1b", 0.6991, 0.5, 0.2562], ["O", "1b", 0.7496, 0.5, 0.8023], ["O", "1b", 0.9376, 0.5, 0.5295], ["O", "1b", 0.9916, 0.5, 0.0575]], "relaxed_in": "r²SCAN", "starting_structure": "a calculated one from the Materials Project"}, "values": {"largest_r_pm_per_V": 0.86, "largest_n3r_pm_per_V": 3.58, "largest_n3r_over_the_permittivity_along_the_field_pm_per_V": 0.6, "of_the_largest_r": {"light_polarised": "at θ = 16° from z and φ = 180° from x", "field": "at θ = 10° from z and φ = 180° from x", "electrons_part_pm_per_V": 0.15, "ions_part_pm_per_V": 0.7, "clamped_permittivity_along_the_field": 6.04, "vibrations_that_give_most": [{"frequency_cm-1": 70, "part_pm_per_V": 0.2, "kinetic_energy": "50% on O and 41% on Al"}]}, "r_pm_per_V": {"r33": -0.78, "r42": 0.24, "r53": 0.22, "r31": 0.19, "r13": -0.16, "r62": -0.1, "r51": 0.06, "r11": 0.04, "r23": -0.02, "r21": 0.0}, "electrons_parts_pm_per_V": {"r33": -0.14, "r42": 0.06, "r53": 0.05, "r31": 0.05, "r13": 0.05, "r62": 0.0}, "ions_parts_pm_per_V": {"r33": -0.64, "r42": 0.18, "r53": 0.17, "r31": 0.14, "r13": -0.2, "r62": -0.1}, "refractive_indices_for_light_polarised": {"at θ = 57° from z and φ = 180° from x": 1.605, "at θ = 33° from z and φ = 0° from x": 1.621, "along b": 1.644}}, "ground_state": {"method": "r²SCAN", "program": "dft", "energy_above_hull_meV_per_atom": 75, "magnetic_order": "none"}, "notes_on_the_results": {"notes": ["The electrons' response keeps r²SCAN's own gap, which is about 4.7 eV on its k-mesh, though a mesh can miss the band edges. The cell is clamped, as above its acoustic resonances, so the part that a piezoelectric strain adds is left out.", "The product n³r is largest for about the same light and field as r.", "The ratio of n³r to the clamped permittivity along the field is largest for about the same light and field as r.", "The remaining notes are on the crystal's structure and ground state.", "Learned potentials relaxed some other structures of this formula and put them higher, and DFT didn't calculate them, so one may still be lower."]}, "run_times": {"this_property": ["r²SCAN DFPT Raman tensors and χ⁽²⁾ with their ground state (31 atoms, 18 k-points, 48-point k-mesh for the density and further k-points of its own for the field's response): 98 s on 16 vCPUs (AMD EPYC).", "r²SCAN DFPT Γ-point phonons, permittivity and Born charges with their ground state (31 atoms, 30 k-points, further k-points of its own for the field's response): 85 s on 16 vCPUs (AMD EPYC).", "Together these used 49 vCPU-minutes."]}}